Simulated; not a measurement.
{"material": "amorphous Sn₄₀Zn₂₉Al₁₈Ga₁₃ oxide", "nominal_atomic_percent": {"Al": 7.05, "Ga": 5.09, "O": 60.86, "Sn": 15.66, "Zn": 11.35}, "how_its_cells_were_made": "The learned potential PET-MAD-S 1.6 cooled 6 melts of about 99 atoms (starting temperature 3200 to 4200 K) at 70 to 91 K/ps, with its pressure corrected to DFT's, to 45% of their starting temperature, and then to 300 K in a few ps. VASP, in r²SCAN+rVV10 without spin, then relaxed each glass's atoms and volume at 0 K. Springs kept the hot anions from pairing. So fast a quench leaves more disorder than a real glass has, and the composition may really crystallise or unmix.", "cell": "Number 3 of 6. One cell's values scatter about the glass's.", "atoms_in_the_cell": {"Al": 7, "Ga": 5, "O": 59, "Sn": 15, "Zn": 11}, "structure": {"method": "A learned potential's quench, last relaxed in r²SCAN+rVV10 by our DFT code.", "cubic_cell_side_angstrom": 10.453, "positions_angstrom": {"Al": [[0.87, 9.97, 9.45], [1.59, 0.18, 6.33], [4.29, 4.64, 2.64], [8.53, 3.25, 8.39], [5.53, 7.78, 2.34], [5.49, 5.52, 5.24], [1.98, 7.42, 5.79]], "Ga": [[9.79, 1.67, 0.5], [2.09, 7.96, 2.58], [4.77, 6.7, 7.67], [0.25, 5.72, 3.72], [4.78, 8.03, 4.83]], "O": [[7.72, 9.5, 0.02], [9.96, 9.24, 8.51], [7.01, 1.5, 3.7], [10.4, 8.1, 2.59], [2.45, 7.24, 0.95], [9.2, 6.37, 4.55], [5.53, 1.27, 8.33], [5.53, 3.63, 1.72], [3.26, 3.08, 8.88], [6.64, 4.42, 4.53], [6.4, 6.75, 9.54], [2.52, 9.6, 10.05], [1.07, 4.18, 4.36], [8.99, 3.04, 4.63], [8.65, 8.97, 5.57], [5.53, 3.84, 9.59], [7.13, 3.46, 7.27], [0.24, 2.92, 10.01], [3.61, 6.32, 9.08], [6.12, 6.95, 3.98], [1.61, 6.97, 4.09], [1.42, 0.69, 8.19], [3.99, 8.18, 3.21], [5.24, 6.14, 1.63], [8.01, 5.25, 1.69], [4.89, 8.9, 0.95], [10.38, 10.36, 0.48], [5.72, 9.53, 5.32], [5.2, 1.14, 0.47], [8.03, 1.81, 1.04], [0.13, 2.16, 2.21], [1.17, 8.96, 5.86], [10.05, 3.55, 7.41], [4.53, 4.86, 6.78], [0.63, 5.47, 9.5], [6.17, 6.72, 6.44], [2.04, 2.97, 6.54], [0.41, 5.1, 1.98], [8.55, 1.49, 8.75], [4.03, 5.39, 4.24], [3.68, 7.49, 6.16], [7.12, 8.84, 2.64], [4.6, 0.59, 3.09], [9.15, 7.35, 0.26], [1.63, 1.19, 4.66], [10.3, 0.89, 6.24], [1.46, 5.97, 6.56], [3.09, 4.41, 1.23], [2.62, 1.71, 0.93], [2.09, 9.8, 2.49], [8.81, 6.74, 7.77], [3.45, 0.24, 6.23], [4.66, 8.6, 8.3], [7.19, 9.38, 7.87], [3.4, 3.1, 3.38], [5.1, 2.36, 5.78], [7.5, 0.83, 6.06], [9.2, 10.41, 3.18], [8.29, 4.41, 9.72]], "Sn": [[3.76, 8.03, 10.04], [7.45, 10.03, 4.3], [3.67, 1.53, 4.57], [7.13, 2.71, 5.38], [8.0, 7.96, 9.14], [3.61, 0.04, 1.4], [8.98, 9.06, 1.52], [6.5, 5.14, 0.34], [0.28, 2.77, 5.51], [9.66, 5.38, 0.44], [8.86, 10.45, 7.32], [5.07, 3.17, 7.72], [1.35, 2.71, 8.42], [4.09, 2.89, 0.28], [5.29, 10.14, 7.2]], "Zn": [[7.69, 5.76, 3.49], [0.01, 5.84, 7.72], [0.7, 0.48, 2.99], [10.17, 8.49, 4.48], [6.97, 0.8, 9.94], [2.26, 5.58, 10.42], [8.03, 7.12, 6.07], [2.69, 4.7, 5.57], [6.11, 1.78, 2.08], [8.76, 2.12, 2.9], [1.66, 3.35, 2.33]]}}, "density": {"method": "The volume that VASP's r²SCAN+rVV10 gave after the learned potential's quench.", "known_error": "It was 4% from the measured density (root mean square) in 45 oxide glasses and dense films.", "g_per_cm3": 5.79}, "thermal_conductivity": {"method": "Calculated by the harmonic theory of Allen and Feldman, in r²SCAN+rVV10 without spin, by our plane-wave PAW DFT code. That relaxed the cell's atoms again at its volume, to 0.003 eV/Å, and found its force constants by perturbation theory, at 500 eV and Γ. They were interpolated to 4×4×4 wavevectors, with the long-ranged forces of the Born charges. A mode's diffusivity sums its couplings to the others by the heat flux, and we gave that sum's delta function a Gaussian's standard deviation of 1.2 meV, which is four spacings of the lower half of the modes. The modes have Bose–Einstein statistics, and the structure is frozen at every temperature. Anharmonicity, the long free paths of sound waves, any electrons' heat and a film's interfaces are left out.", "known_error": "It usually reads low, and it failed its check on films. For about 55 bulk oxide glasses at room temperature, it gave a median 0.8 of the measured value, and 0.65 to 1.1 for eight in ten. About a quarter of those were measured as diffusivities, which we multiplied by our own heat capacities. For 19 oxide and nitride films the median was 0.8 too, but that range was 0.5 to 1.6, and it predicted the changes between one laboratory's films no better than assuming none. In–Zn and In–Ga–Zn oxides read 0.45 to 0.75, and no oxide of Hf or Zr could be checked. Other temperatures are nearly unchecked, and the cold values can be much lower still, as Si₃N₄'s was at 100 K.", "at_300_k_w_per_m_k": 0.874, "along_x_y_and_z_at_300_k_w_per_m_k": [0.903, 0.794, 0.925], "by_temperature_w_per_m_k": {"100 K": 0.463, "150 K": 0.623, "200 K": 0.736, "250 K": 0.816, "300 K": 0.874, "400 K": 0.946, "500 K": 0.986, "600 K": 1.01}}, "dielectric_response": {"method": "Perturbation theory in r²SCAN+rVV10 by our DFT code, on a shifted 2×2×2 mesh, with the ions' part from the harmonic modes at Γ. One soft mode can dominate that part in a cell.", "known_error": "These weren't themselves checked against measurements. In 356 oxide cells both constants were a median 2% above those of a method in VASP, whose static constant erred by about 25% against measured oxides. That one was 1.6 to 1.8 times too high for five of nine films with much La or Zr, and only 0.4 to 0.6 of the four highest measured constants, those of Nb₂O₅, SrTa₂O₆, LaLuO₃ and a bismuth borate.", "electronic_dielectric_constant": 3.91, "static_dielectric_constant": 15.2, "mean_born_charges_e": {"Al": 2.9, "Ga": 3.05, "O": -2.03, "Sn": 3.98, "Zn": 2.21}}, "run_times": ["r²SCAN+rVV10 relaxation, perturbation theory with a field and Allen–Feldman sums in our DFT code (97 atoms): 504 s on 16 vCPUs (AMD EPYC)."]}